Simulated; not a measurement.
{"property": "how strain changes a point defect's energies", "host": "fcc Rh", "formula": "Rh", "defect": "In on a site of Rh", "symbol": "In_Rh", "method": "Plane-wave PAW DFT, in a supercell of 108 sites with 6×6×6 k-points, Methfessel–Paxton smearing of 0.2 eV and the defect's own symmetry, at 0 K and without vibrations, dispersion or spin–orbit coupling. It started on that site and was rattled and relaxed, and no other site was searched. PBEsol relaxed the atoms to 0.005 eV/Å without strain, and to 0.01 at each strain of the series. r²SCAN and RPBE each moved the atoms again, without strain. Each method has its own lattice and elastic constants, and its cutoff's middle is 390 eV in PBEsol, 450 eV in r²SCAN and 390 eV in RPBE. Each relaxed cell was searched for lower electronic states of that symmetry. A strained one starts from the unstrained structure and magnetic order, so another form may come lower under strain. Dipoles come from the stress less the perfect supercell's, averaged over the defect's own symmetry.", "known_error": "On about 4×4×4 k-points the main method (PBEsol, or RPBE in Fe, Co and Ni) missed 63 measured volumes of solutes and vacancies in elemental metals by just over 25% of their mean size on average, with every clear sign right, which narrowly fails a mark that was set beforehand. It was worst in iron and for both vacancies that were checked, whose contractions came out about twice the measured ones. No compound was checked. The series' departures from straight lines depend on the k-mesh, and are unsure.", "definitions": "Strain and stress are positive in tension. The conventional cell's a lies along x and its b in the plane of x and y, and tensors are listed as xx, yy, zz, yz, xz and xy. The elastic dipole is minus the formation energy's slope in the strain, with the atoms' chemical potentials fixed. The relaxation volume is that energy's slope in the pressure, where 1 Å³ is 6.24 meV/GPa. It's the crystal's change of volume at a fixed number of sites. An atom's listed neighbours are only its nearest, and may leave out bonds that are over about a tenth longer. Under biaxial strain the crystal is a film on the named plane with a free face, and under uniaxial stress a bar along the named direction with free sides, both by linear elasticity.", "notes": [], "host_crystal": {"space_group": "Fm-3m", "a_b_c_Å": {"PBEsol": [3.78, 3.78, 3.78], "r²SCAN": [3.8, 3.8, 3.8], "RPBE": [3.853, 3.853, 3.853]}, "volume_per_atom_Å3": {"PBEsol": 13.5, "r²SCAN": 13.72, "RPBE": 14.3}, "bulk_modulus_GPa": {"PBEsol": 296, "r²SCAN": 282, "RPBE": 239}, "elastic_constants_in_PBEsol_GPa": {"C11": 473, "C12": 208, "C44": 214}}, "structure_in_PBEsol": {"point_group_within_0.04_Å": "m-3m", "in_words": "One In has 12 Rh at 2.72 Å, and lies on a site of Rh, which in the perfect crystal has 12 neighbours at a mean 2.67 Å.", "nearest_atoms_Å": ["In 0.00 0.00 0.00", "Rh 1.93 1.93 0.00", "Rh 1.93 0.00 1.93", "Rh 1.93 0.00 -1.93", "Rh -1.93 1.93 0.00", "Rh -1.93 -1.93 0.00", "Rh 0.00 -1.93 -1.93", "Rh -1.93 0.00 1.93", "Rh 0.00 1.93 1.93", "Rh 0.00 -1.93 1.93", "Rh 1.93 -1.93 0.00", "Rh -1.93 0.00 -1.93", "Rh 0.00 1.93 -1.93"]}, "Bader_charges_and_volumes_in_PBEsol": "In +0.74 e and 12.8 Å³", "elastic_dipole_eV": {"PBEsol": [9.7, 9.7, 9.7, 0.0, 0.0, 0.0], "r²SCAN": [9.5, 9.5, 9.5, 0.0, 0.0, 0.0], "RPBE": [8.9, 8.9, 8.9, 0.0, 0.0, 0.0]}, "relaxation_volume_Å3": {"PBEsol": 5.2, "r²SCAN": 5.4, "RPBE": 5.9}, "slopes_of_the_formation_energy": {"meV_per_%_of_biaxial_strain": {"(1 1 1)": {"PBEsol": -143, "r²SCAN": -138, "RPBE": -132}}, "meV_per_%_of_strain_under_uniaxial_stress": {"[1 0 0]": {"PBEsol": -38, "r²SCAN": -37, "RPBE": -36}}}, "agreement_of_the_methods": "Each of the defect's volumes and slopes has 3 methods. Of the 3 that aren't close to zero, they agree on every sign, and their range is a median 8% of the largest size.", "series_in_PBEsol": {"hydrostatic_pressure": {"volume_change_%": [-1.5, 0.0, 1.5], "pressure_GPa": [4.63, 0.0, -4.26], "defect": {"change_in_formation_energy_meV": [147, 0, -144], "mean_distance_from_In_to_its_12_nearest_Rh_Å": [2.707, 2.722, 2.738]}}, "biaxial_strain_on_(1 1 1)": {"strain_%": [-2.0, -1.0, 0.0, 1.0, 2.0], "stress_GPa": [-14.8, -6.96, 0.0, 6.14, 11.53], "volume_change_per_unit_strain": 1.47, "defect": {"change_in_formation_energy_meV": [283, 142, 0, -144, -290], "mean_distance_from_In_to_its_12_nearest_Rh_Å": [2.692, 2.707, 2.722, 2.738, 2.754]}}, "uniaxial_stress_along_[1 0 0]": {"strain_%": [-1.0, 0.0, 1.0], "stress_GPa": [-3.49, 0.0, 3.43], "volume_change_per_unit_strain": 0.39, "defect": {"change_in_formation_energy_meV": [36, 0, -39], "mean_distance_from_In_to_its_12_nearest_Rh_Å": [2.718, 2.722, 2.726]}}}, "run_times": ["PBEsol relaxation, in the DFT code (108 atoms): 55 s on 32 vCPUs (AMD EPYC).", "PBEsol relaxation and search for lower states of the perfect supercell, in the DFT code (108 atoms): 90 s on 32 vCPUs (AMD EPYC).", "PBEsol relaxation and search for lower states, in the DFT code (108 atoms): 316 s on 32 vCPUs (AMD EPYC).", "PBEsol relaxations and searches for lower states under strain of the perfect supercell, in the DFT code, 3 runs (108 atoms): 235 to 547 s each on 32 vCPUs (AMD EPYC).", "PBEsol relaxations and searches for lower states under strain, in the DFT code, 3 runs (108 atoms): 605 to 1,857 s each on 32 vCPUs (AMD EPYC, Intel Xeon).", "r²SCAN relaxation and search for lower states of the perfect supercell, in the DFT code (108 atoms): 166 s on 32 vCPUs (AMD EPYC).", "r²SCAN relaxation and search for lower states, in the DFT code (108 atoms): 443 s on 32 vCPUs (Intel Xeon).", "RPBE relaxation and search for lower states of the perfect supercell, in the DFT code (108 atoms): 82 s on 32 vCPUs (AMD EPYC).", "RPBE relaxation and search for lower states, in the DFT code (108 atoms): 261 s on 32 vCPUs (Intel Xeon)."]}